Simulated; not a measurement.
{"molecule": "SnMe3Ph", "what": "The cross section and rate for the ionisation of trimethyl(phenyl)tin by electrons, with its polarisability, in the gas", "formula": "C9H14Sn", "ligands": {"Me": "methyl", "Ph": "phenyl"}, "about": "Each species is calculated as one molecule in vacuum, in its lowest form found. Molecules are chosen to fill series, and some have never been made.", "series": ["The ions of MMe3Ph, in the gas", "The ions of SnPhX3, in the gas", "The ions of SnMe3X, in the gas"], "method": {"structure": "The lowest form found of the neutral, a singlet, from starts that the learned potential OrbMol-v2 proposed. It was relaxed in ωB97X-D3(BJ), in PySCF.", "cross_section": "The binary-encounter-Bethe (BEB) model of Kim and Rudd (Phys. Rev. A 50, 3954), a formula with no fitted constant, on the binding and kinetic energies of Hartree–Fock orbitals from PySCF 2.15.1. Those are in def2-TZVP. The level with the largest share (99%) of the orbital that ωB97X-D3(BJ)'s ion lacks is moved to ωB97M-V's vertical ionisation energy, as is any that lies above that, and the others keep Hartree–Fock's energies, which are often too deep. The rates depend strongly on those levels, so they're rougher than the peak. It's the total over all the ions that a collision gives, but leaves out excitation followed by autoionisation. Orbitals of like energies are listed together. Atoms beyond Ne have that basis uncontracted, and SBKJC core potentials, after Huo and Kim (Chem. Phys. Lett. 319, 576). Ionisation from those cores is left out.", "on_G₀W₀'s_levels": "The same sum, on ωB97X-D3(BJ)'s orbitals in that basis, with their binding energies from PySCF's G₀W₀ (density-fitted, by analytic continuation), and with no level moved. Each estimates a band of the photoelectron spectrum, without spin–orbit coupling, though beyond about 20 eV a real band often breaks up into satellites. Levels that DFT puts deeper than 40 eV only keep DFT's energies, and are marked so. A level's make-up is Löwdin's, in the free atoms' orbitals.", "dipole_and_polarisability": "ωB97M-V without its VV10 term, in PySCF, with all electrons in x2c-TZVPPall and diffuse functions. The polarisability is the electronic part alone, from the dipole in small static fields."}, "checks_against_measurements": ["On 13 measured peak cross sections of main-group molecules (etchants, CO2 and halides of Si, Ga, Ge and Sn), BEB on Hartree–Fock's levels is off by a mean of 1.54 Å² (20.6%), and it misses the limits that were set beforehand (20% in values, 50% in their differences, and 85% of those with the right sign). Its mean signed error is -9.8%, and its largest is 3.71 Å². Its differences between related molecules are 38% off, and 10 of the 11 that are clearly not zero have the right sign. On those 13, BEB on G₀W₀'s levels is off by 22.7%, and misses the limits too. On 7 more (alcohols, oxides of nitrogen and C2H2), which are too few to judge, the two are off by 12.5% and 20.6%, or 16.1% and 19.5% with a rough value for SiMe4.", "The rates, and the cross sections away from the peak, aren't checked.", "On 240 measured photoelectron bands up to 20 eV, of 50 small closed-shell molecules with no metal (matched in order), G₀W₀ is off by a mean of 0.24 eV (1.6%) and at most 1.0 eV, which passes the limit of 3% that was set beforehand. On 58 measured first bands of closed shells, many with heavy atoms, G₀W₀ is off by a mean of 0.15 eV (1.3%) and at most 0.5 eV, which passes the limit of 3% that was set beforehand. Radicals' aren't checked.", "On 16 measured polarisabilities (of hydrides, halides, three metallocenes and OsO4), ωB97M-V is off by a mean of 0.31 Å³ (3.6%), which passes the limit of 6% that was set beforehand, as do its trends. It had no case like this one, so this counts as unchecked."], "vertical_ionisation_energy_eV": {"ωB97M-V": 8.81, "PBE0-D3(BJ)": 8.56, "r²SCAN-D4": 8.39, "B2GP-PLYP-D3(BJ)": 8.85}, "Hartree–Fock_orbitals_[binding_eV,kinetic_eV,electrons]": [[8.9, 28.0, 2, "moved to the ionisation energy"], [9.1, 27.8, 2], [10.7, 29.3, 4], [10.8, 25.2, 2], [13.3, 37.3, 2], [13.5, 23.6, 2], [14.3, 32.6, 2], [14.7, 25.8, 6], [15.0, 24.4, 6], [15.8, 32.0, 2], [16.2, 25.0, 2], [16.7, 39.3, 2], [17.1, 31.1, 2], [18.9, 24.8, 2], [22.1, 38.7, 4], [24.8, 32.6, 4], [25.5, 30.2, 2], [27.4, 41.8, 4], [31.0, 39.0, 2], [305.4, 435.9, 18]], "BEB_cross_section_Å²": {"10 eV": 0.403, "12 eV": 1.62, "15 eV": 3.97, "20 eV": 9.62, "30 eV": 17.6, "50 eV": 24.1, "70 eV": 25.2, "100 eV": 24.3, "200 eV": 18.9, "500 eV": 10.9, "1000 eV": 6.59}, "its_peak": {"eV": 70, "Å²": 25.2}, "BEB_rate_coefficient_for_Maxwellian_electrons_m³_per_s": {"kT = 2 eV": {"value": 8.1e-16, "with_the_methods'_highest_and_lowest_ionisation_energies": [8e-16, 9.1e-16]}, "kT = 3 eV": {"value": 5.9e-15, "with_the_methods'_highest_and_lowest_ionisation_energies": [5.9e-15, 6.3e-15]}, "kT = 5 eV": {"value": 3.6e-14, "with_the_methods'_highest_and_lowest_ionisation_energies": [3.6e-14, 3.7e-14]}, "kT = 10 eV": {"value": 1.8e-13, "with_the_methods'_highest_and_lowest_ionisation_energies": [1.8e-13, 1.8e-13]}}, "on_G₀W₀'s_levels": {"G₀W₀_levels_[binding_eV,kinetic_eV,electrons,make-up]": [[9.0, 30.0, 4, "97% C 2p"], [9.8, 33.9, 2, "70% C 2p"], [10.2, 26.4, 4, "74% C 2p"], [12.0, 37.9, 2, "69% C 2p, 30% H 1s"], [12.5, 25.3, 2, "93% C 2p"], [13.1, 34.0, 2, "68% C 2p, 25% H 1s"], [13.8, 26.3, 6, "60% C 2p, 38% H 1s"], [14.1, 24.8, 6, "60% C 2p, 34% H 1s"], [14.3, 32.6, 2, "71% C 2p, 25% H 1s"], [14.8, 39.3, 2, "95% C 2p"], [14.9, 29.8, 2, "59% C 2p, 24% H 1s"], [15.5, 27.5, 2, "44% C 2p, 25% H 1s"], [17.1, 24.7, 2, "62% C 2p, 24% H 1s"], [19.3, 39.3, 4, "52% C 2p, 30% C 2s"], [21.8, 33.5, 4, "52% C 2s, 39% H 1s"], [22.3, 30.7, 2, "51% C 2s, 35% H 1s"], [23.3, 42.3, 4, "60% C 2s, 27% C 2p"], [26.1, 39.6, 2, "72% C 2s"], [279.4, 435.5, 18, "99% C 1s", "DFT's"]], "BEB_cross_section_Å²": {"10 eV": 0.369, "12 eV": 1.88, "15 eV": 5.05, "20 eV": 11.6, "30 eV": 20.7, "50 eV": 27.4, "70 eV": 28.4, "100 eV": 27.2, "200 eV": 21.0, "500 eV": 12.0, "1000 eV": 7.23}, "its_peak": {"eV": 68, "Å²": 28.4}, "BEB_rate_coefficient_for_Maxwellian_electrons_m³_per_s": {"kT = 2 eV": 9.6e-16, "kT = 3 eV": 7.1e-15, "kT = 5 eV": 4.3e-14, "kT = 10 eV": 2.1e-13}, "agreement": "Its first level, at 8.95 eV, is 2% above ωB97M-V's vertical ionisation energy. Its peak is 13% above that on Hartree–Fock's levels, and its rate at kT = 3 eV is 20% above theirs."}, "in_ωB97M-V": {"dipole_moment_D": 0.23, "mean_polarisability_Å³": 22.1}, "atoms_in_ωB97X-D3(BJ)_Å": "Sn 0.000 0.000 0.000; C -1.936 0.646 -0.621; H -2.717 0.127 -0.047; H -2.093 0.441 -1.691; H -2.048 1.728 -0.456; C 1.482 0.967 -1.191; H 1.314 0.772 -2.261; H 2.487 0.608 -0.923; H 1.451 2.055 -1.029; C 0.170 -2.120 -0.154; H -0.597 -2.617 0.459; H 0.037 -2.442 -1.198; H 1.160 -2.457 0.187; C 0.292 1.894 2.425; C 0.481 2.261 3.760; C 0.675 1.278 4.732; C 0.680 -0.069 4.365; C 0.491 -0.429 3.028; C 0.293 0.545 2.037; H 0.142 2.680 1.676; H 0.477 3.318 4.042; H 0.823 1.562 5.778; H 0.833 -0.843 5.123; H 0.498 -1.490 2.757", "run_times": ["ωB97X-D3(BJ) relaxations of a neutral species, with its vibrations, and its single points in four functionals and with spin–orbit coupling, and its ions at that structure, its Hartree–Fock orbitals and its dipole in small fields, in PySCF (24 atoms): 995 s on 16 vCPUs (AMD EPYC).", "ωB97X-D3(BJ) single points of a neutral and its cation, with the neutral's Hartree–Fock orbitals and G0W0 levels, in PySCF (24 atoms): 144 s on 16 vCPUs (AMD EPYC)."]}